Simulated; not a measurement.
{"material": "amorphous W₇₅Al₁₈Ta₇", "nominal_atomic_percent": {"Al": 18.0, "Ta": 7.0, "W": 75.0}, "how_its_cells_were_made": "The learned potential PET-MAD-S 1.6 cooled 6 melts of about 100 atoms (starting temperature 3100 to 3600 K) at 38 to 120 K/ps, with its pressure corrected to DFT's, to 45% of their starting temperature, and then to 300 K in a few ps. VASP, in r²SCAN at one k-point, without spin, then relaxed each glass's atoms and volume at 0 K. So fast a quench leaves more disorder than a real glass has, and the composition may really crystallise or unmix.", "cell": "Number 1 of 6. One cell's values scatter about the glass's.", "atoms_in_the_cell": {"Al": 17, "Ta": 7, "W": 73}, "structure": {"method": "A learned potential's quench, relaxed in r²SCAN by VASP.", "cubic_cell_side_angstrom": 11.648, "positions_angstrom": {"Al": [[0.46, 1.32, 9.23], [11.47, 8.86, 7.9], [5.36, 5.51, 5.86], [4.6, 2.41, 10.48], [2.74, 7.16, 11.63], [8.2, 1.38, 7.3], [8.92, 3.27, 5.42], [8.48, 1.79, 3.24], [3.57, 4.66, 0.39], [1.34, 8.11, 4.22], [8.81, 11.31, 5.45], [7.26, 7.3, 11.25], [8.29, 3.48, 0.02], [11.0, 0.53, 4.4], [6.6, 8.91, 9.22], [10.47, 8.32, 3.27], [6.16, 4.88, 10.94]], "Ta": [[6.98, 6.16, 8.47], [6.15, 2.87, 1.43], [9.39, 5.38, 10.43], [11.21, 9.87, 5.44], [4.55, 4.59, 3.26], [9.33, 8.73, 9.96], [8.21, 8.7, 4.71]], "W": [[8.11, 5.98, 6.11], [11.03, 2.79, 11.4], [4.06, 0.08, 6.25], [3.58, 11.2, 1.76], [8.13, 8.09, 2.0], [0.31, 10.31, 9.97], [1.17, 3.32, 1.66], [2.4, 8.67, 9.27], [4.58, 4.28, 8.55], [3.78, 6.71, 7.54], [9.95, 4.08, 1.81], [1.62, 1.17, 3.08], [2.52, 6.06, 2.5], [8.21, 1.08, 0.57], [10.03, 6.59, 8.12], [4.19, 1.49, 3.91], [9.09, 4.04, 7.95], [5.68, 0.14, 11.28], [3.21, 8.71, 2.26], [4.56, 9.27, 11.25], [6.52, 6.76, 3.87], [0.76, 7.73, 1.6], [4.24, 3.04, 6.01], [5.22, 10.13, 4.49], [7.4, 5.38, 1.65], [1.05, 6.58, 7.67], [3.02, 1.65, 8.29], [4.11, 7.57, 4.5], [5.15, 6.82, 1.33], [2.07, 2.98, 10.52], [10.16, 11.23, 8.11], [1.88, 9.61, 0.18], [9.07, 10.69, 2.73], [10.57, 9.48, 0.72], [1.45, 11.09, 7.53], [5.93, 8.07, 6.49], [4.75, 6.91, 10.04], [6.73, 10.6, 6.91], [2.37, 10.73, 4.5], [4.41, 10.24, 8.4], [10.84, 7.21, 5.68], [1.64, 1.54, 5.83], [6.7, 3.55, 6.98], [1.07, 0.59, 0.33], [5.83, 9.42, 2.01], [9.12, 5.93, 3.73], [7.56, 10.12, 0.14], [0.57, 10.32, 2.6], [10.02, 6.73, 1.0], [10.07, 11.61, 10.95], [10.87, 2.02, 6.87], [7.72, 11.4, 9.38], [11.13, 3.02, 4.01], [2.06, 3.61, 4.21], [10.69, 1.15, 1.88], [3.51, 2.04, 1.17], [6.22, 0.34, 2.36], [8.68, 8.81, 7.32], [0.59, 5.32, 0.2], [1.94, 3.9, 7.42], [6.78, 3.82, 4.16], [2.34, 5.55, 9.63], [2.24, 5.86, 5.38], [11.16, 4.63, 6.13], [6.49, 1.22, 5.18], [5.57, 1.29, 8.1], [2.74, 8.92, 6.51], [0.18, 7.41, 10.3], [0.05, 5.67, 3.31], [7.02, 2.73, 9.61], [2.98, 11.59, 10.29], [9.51, 2.05, 9.52], [11.54, 4.35, 9.1]]}}, "density": {"method": "The volume that VASP's r²SCAN gave after the learned potential's quench.", "known_error": "Against 31 measured amorphous metals it was 3% high on average, and its root-mean-square error in a change was 9%.", "g_per_cm3": 15.9}, "resistivity": {"method": "Calculated by the Kubo–Greenwood formula, in r²SCAN without spin, by our plane-wave PAW DFT code, at 500 eV on a shifted 3×3×3 mesh. The formula's delta function is broadened to a half-width of 0.1 eV at 1/e of its height. The conductivity is averaged over the axes. The structure is VASP's relaxed one, with no thermal motion, so the temperature enters only by the Fermi function. Spin–orbit coupling, localisation beyond the cell, and a real sample's impurities, voids and surfaces are left out.", "known_error": "It narrowly missed our bar on 93 measured amorphous metals with under 40% of Mn, Fe and Co. It was about 10% low on average, and the root-mean-square error of the logarithm was 26% (32% among films), against 53% for one constant. By a split made afterwards, the 71 that are based on transition metals give 21% against 28%, with 83% of clearly different pairs in the right order, where our bar is 85%. All ten that measure over 300 µΩ cm came out at 0.4 to 0.7 of that. Only one of the 93 held nitrogen, and none was a boride or phosphide of an early transition metal.", "cautions": ["Some of these results are doubtful; see the notes after them."], "at_300_k_microohm_cm": 175.0, "at_other_broadenings_microohm_cm": {"0.05 eV": 187.0, "0.2 eV": 170.0, "0.4 eV": 156.0}, "notes_on_the_results": {"cautions": ["In this cell, Bragg reflections are stronger than in most of our glasses, and such partial order can lower the resistivity.", "Among the checked alloys that were calculated at 100 to 200 µΩ cm, one constant did as well as this method (22%), so a small difference from another such alloy may not be real."]}}, "density_of_states": {"method": "Our sums over the same levels, in r²SCAN without spin, by our plane-wave PAW DFT code, each broadened by exp(−x²/s²) with s = 0.15 eV, and counting both spins.", "known_error": "It wasn't checked against measurements. A measured Sommerfeld coefficient is larger than the bare one, by the electrons' coupling to vibrations and spins.", "at_the_fermi_level_per_ev_and_atom": 0.57}, "run_times": ["r²SCAN ground state and Kubo–Greenwood sums in our DFT code (97 atoms): 235 s on 16 vCPUs (AMD EPYC)."]}